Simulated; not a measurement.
{"material": "amorphous SiO₂/largely crystalline HfO₂ with an oxide layer of Li, at 3.6×10¹⁴ cations/cm²", "family": "thinner and thicker dipole layers between amorphous silica and largely crystalline hafnia", "design": {"dopant": "Li", "codopant": null, "share": 50, "cations": 4}, "added_cations_1e14_per_cm2": {"Li": 3.63}, "method": "Learned potentials made this structure. NEP89 quenched the two films, and PET-MAD relaxed them, and then, with every mass set to 25 u, melted the middle of the stack at 5000 K, held it at 3200 K for 4.5 ps, cooled it to 1400 K in 9 ps and then to 100 K, and relaxed it. r²SCAN at 500 eV (PAW, Γ point, dipole correction) then relaxed it for up to 12 steps, towards 0.12 eV/Å. Atoms tagged 0 stayed where the potentials put them, and those tagged 2 moved as one body. The undoped stacks' and crystalline oxides' values were calculated beforehand in the DFT code, with the same PAW files. A threshold shift is the vacuum step of a blank, which is the same stack with a layer of HfO₂, less this stack's. The blank's layer has as many cations as this one. What HSE06 adds to the blank is taken from a blank with eight. No cell was tested for whether bonds still join the silica to the hafnia.", "check_against_measurements": "At this dose the method failed its check. With La, Al and Y, mean shifts from the blank were 0.165 V off, where predicting no shift gives 0.166, though the three came out in the measured order. From the stack with no layer, which wasn't the check's zero, they were 0.05 V off. The measured values were interpolated or scaled from other doses, and the other elements and quantities are unchecked at this one. No measured shift was compared for Li.", "limits": "There is no silicon channel, gate metal or fixed charge, and the layer was put at the interface by hand. The potentials have no explicit long-range electrostatics. PET-MAD's energies favour large dipoles more than r²SCAN's do, so it probably exaggerates differences between layers. The slab's free faces can set its gap. The melt's height is fixed by an assumed volume for each oxide, which the added thickness mostly repeats.", "note": "This is one small glass. Its step scatters from glass to glass by 0.6 to 1.2 V, depending on the layer, so only the mean of many is a prediction. A state's shares are as the DFT code divides it among the atoms, and another division would give other shares.", "zero_of_the_shifts": "The blank only adds HfO₂ to HfO₂, which should shift nothing, yet its vacuum step lies 0.21 ± 0.05 V from that of the stack with no layer, for an unknown cause. So the zero of these shifts is unsure by about that much, and those from the blank were mostly more negative than the measured ones.", "threshold_shift_of_all_cells_V": {"mean": -0.721, "standard_error": 0.085, "cells": 127, "mean_from_the_stack_with_no_layer": -0.509}, "r2SCAN": {"vacuum_step_hafnia_less_silica_eV": 1.442, "slab_gap_eV": 2.755, "highest_filled_state_shares": {"O": 0.94, "Si": 0.01, "Hf": 0.04, "Li": 0.0}, "lowest_empty_state_shares": {"O": 0.66, "Si": 0.24, "Hf": 0.0, "Li": 0.1}, "threshold_shift_V": -2.838, "largest_force_left_eV_per_angstrom": 0.063, "dopants": {"Li": {"effective_coordination_number": 2.82, "oxygen_bond_angstrom": 1.895, "share_of_its_oxygens_on_Si": 0.75, "share_of_its_oxygens_on_Hf": 0.83}}, "Si_O_Si_bridges": 39, "oxygens_on_one_Si": 18, "O_O_bonds": 0}, "structure_from_the_learned_potentials": {"cell_angstrom": [10.5, 10.5, 27.0], "elements": "O Si Si Si O O O Si O O O Si Si O Si O Si Si Si O Si O O Si O O O Si Si O O O O O Si O O Si O O Si O O O O Si O O Si O O O O Si O Si O O O Si Si O O Si O O O O O O O O O O O O O O O Hf O O O Hf O O O Hf O O Hf O Hf O O O O Hf O O O Hf O O Hf O O Hf Hf Hf O O O Hf O Hf O O O O O Hf Hf Hf Hf O O O Hf Hf O O Hf O O O Hf Hf Hf O Hf O O O Li Li Li O Li O", "tags": "001111000001101110010001101001100011101001111100110101001111100011011110122121111112121212212111211222211221211221212212121221111222122211212221111111", "positions_angstrom": [[3.377, 3.662, 5.87], [4.443, 4.417, 6.853], [7.139, 6.497, 9.039], [6.577, 1.248, 10.853], [3.003, 6.644, 15.881], [2.532, 7.474, 13.09], [4.053, 10.207, 8.318], [3.452, 9.07, 7.315], [10.32, 10.194, 5.683], [0.429, 7.787, 6.966], [9.6, 4.135, 7.181], [7.374, 1.785, 15.088], [4.685, 0.641, 9.481], [0.727, 4.237, 5.226], [2.853, 3.825, 14.21], [3.673, 1.859, 9.572], [1.486, 8.676, 13.358], [1.226, 7.245, 8.315], [0.24, 4.218, 8.3], [3.758, 4.979, 13.483], [5.361, 7.169, 6.798], [0.87, 9.965, 8.138], [9.397, 2.346, 5.192], [9.456, 8.538, 9.955], [0.61, 1.344, 10.003], [4.699, 8.564, 6.411], [6.728, 2.834, 11.091], [9.644, 3.925, 5.594], [10.428, 0.563, 8.813], [6.558, 8.974, 16.096], [9.172, 10.027, 9.185], [4.219, 6.012, 6.731], [7.773, 5.666, 7.825], [6.551, 6.678, 5.806], [0.697, 2.834, 10.71], [4.562, 4.138, 10.912], [10.194, 3.725, 9.741], [0.819, 9.331, 6.638], [8.741, 1.383, 15.743], [2.749, 7.837, 8.153], [1.814, 3.294, 6.072], [8.194, 7.617, 9.543], [1.74, 8.872, 18.003], [6.26, 2.156, 16.236], [3.128, 3.848, 15.83], [6.505, 9.258, 14.454], [6.019, 4.172, 6.461], [0.948, 5.666, 8.411], [8.704, 9.995, 12.483], [6.32, 1.005, 9.147], [9.992, 1.498, 7.56], [1.483, 9.895, 12.284], [1.41, 1.772, 5.662], [3.604, 3.451, 9.822], [2.364, 9.515, 6.187], [7.235, 5.285, 6.316], [6.385, 0.455, 14.572], [2.108, 3.643, 10.427], [0.38, 7.855, 9.593], [6.134, 4.375, 11.258], [9.702, 6.841, 14.584], [4.112, 3.984, 8.378], [5.928, 7.349, 8.326], [10.37, 1.303, 5.978], [6.699, 5.427, 10.134], [0.392, 2.613, 12.248], [1.483, 3.366, 7.67], [9.384, 8.912, 11.487], [5.144, 0.416, 11.062], [6.467, 5.066, 12.65], [5.184, 8.559, 13.89], [8.346, 4.826, 5.199], [3.474, 1.201, 16.166], [3.33, 5.322, 19.99], [10.329, 0.071, 19.987], [8.517, 2.073, 18.154], [6.829, 7.849, 19.8], [10.162, 3.944, 16.162], [0.787, 1.353, 15.484], [3.307, 7.58, 17.679], [0.129, 6.69, 15.93], [1.536, 1.205, 18.067], [7.513, 3.073, 14.144], [10.33, 3.848, 21.376], [1.846, 9.629, 14.644], [8.578, 2.554, 21.747], [1.551, 3.662, 17.808], [1.58, 1.184, 20.27], [7.36, 4.868, 16.672], [5.079, 7.806, 21.756], [3.33, 3.846, 21.373], [5.045, 1.184, 18.221], [5.082, 1.183, 20.27], [5.829, 6.2, 15.186], [1.547, 6.403, 18.073], [9.716, 0.345, 13.355], [3.328, 2.595, 19.786], [5.16, 0.263, 16.536], [5.183, 6.838, 18.031], [1.584, 4.994, 21.807], [3.33, 0.068, 19.984], [8.58, 6.44, 20.287], [1.579, 2.554, 21.741], [9.309, 5.472, 13.773], [4.144, 6.814, 14.276], [8.58, 10.251, 21.804], [10.331, 5.324, 19.994], [6.911, 6.935, 16.933], [10.329, 9.103, 21.382], [1.848, 10.31, 16.588], [8.201, 7.09, 15.179], [5.08, 2.553, 21.742], [10.322, 2.599, 19.789], [1.202, 1.044, 13.492], [5.08, 4.993, 21.806], [1.377, 5.026, 16.369], [10.321, 7.85, 19.801], [8.577, 7.808, 21.762], [7.767, 9.107, 13.462], [6.828, 2.597, 19.787], [1.399, 4.613, 14.233], [8.579, 1.187, 20.272], [6.772, 3.304, 17.814], [5.082, 6.435, 20.284], [6.831, 3.846, 21.375], [10.298, 9.523, 16.654], [3.84, 9.256, 16.718], [0.024, 7.918, 13.669], [3.338, 2.716, 17.626], [3.33, 9.102, 21.379], [6.832, 5.322, 19.992], [1.581, 10.249, 21.801], [10.289, 2.297, 17.205], [5.079, 10.249, 21.802], [1.577, 7.807, 21.754], [8.582, 4.995, 21.808], [10.442, 7.878, 17.67], [7.387, 5.069, 14.435], [6.83, 9.101, 21.382], [4.91, 3.862, 17.995], [1.58, 6.436, 20.284], [6.831, 0.069, 19.987], [3.328, 7.847, 19.799], [8.592, 6.99, 18.05], [7.499, 10.316, 8.373], [1.918, 5.718, 12.74], [9.65, 10.447, 15.237], [2.772, 2.365, 13.545], [10.196, 3.816, 14.067], [7.79, 0.469, 11.516]]}, "structure_after_r2SCAN": {"cell_angstrom": [10.5, 10.5, 27.0], "elements": "O Si Si Si O O O Si O O O Si Si O Si O Si Si Si O Si O O Si O O O Si Si O O O O O Si O O Si O O Si O O O O Si O O Si O O O O Si O Si O O O Si Si O O Si O O O O O O O O O O O O O O O Hf O O O Hf O O O Hf O O Hf O Hf O O O O Hf O O O Hf O O Hf O O Hf Hf Hf O O O Hf O Hf O O O O O Hf Hf Hf Hf O O O Hf Hf O O Hf O O O Hf Hf Hf O Hf O O O Li Li Li O Li O", "tags": "001111000001101110010001101001100011101001111100110101001111100011011110122121111112121212212111211222211221211221212212121221111222122211212221111111", "positions_angstrom": [[3.377, 3.662, 5.87], [4.443, 4.417, 6.853], [7.131, 6.488, 9.047], [6.526, 1.248, 10.883], [2.922, 6.592, 15.854], [2.459, 7.433, 13.054], [4.053, 10.207, 8.318], [3.452, 9.07, 7.315], [10.32, 10.194, 5.683], [0.429, 7.787, 6.966], [9.6, 4.135, 7.181], [7.266, 1.743, 15.087], [4.656, 0.651, 9.491], [0.727, 4.237, 5.226], [2.788, 3.781, 14.188], [3.639, 1.864, 9.532], [1.417, 8.636, 13.328], [1.226, 7.245, 8.315], [0.24, 4.218, 8.3], [3.694, 4.943, 13.464], [5.361, 7.169, 6.798], [0.87, 9.965, 8.138], [9.397, 2.346, 5.192], [9.447, 8.531, 9.957], [0.616, 1.353, 9.985], [4.699, 8.564, 6.411], [6.693, 2.832, 11.1], [9.644, 3.925, 5.594], [10.428, 0.563, 8.813], [6.455, 8.938, 16.061], [9.18, 10.02, 9.179], [4.219, 6.012, 6.731], [7.773, 5.666, 7.825], [6.551, 6.678, 5.806], [0.67, 2.835, 10.716], [4.536, 4.139, 10.897], [10.175, 3.72, 9.726], [0.819, 9.331, 6.638], [8.648, 1.33, 15.702], [2.749, 7.837, 8.153], [1.814, 3.294, 6.072], [8.195, 7.613, 9.507], [1.633, 8.801, 17.99], [6.184, 2.084, 16.265], [3.048, 3.783, 15.805], [6.408, 9.23, 14.427], [6.019, 4.172, 6.461], [0.948, 5.666, 8.411], [8.642, 9.963, 12.486], [6.285, 1.004, 9.17], [9.992, 1.498, 7.56], [1.418, 9.851, 12.245], [1.41, 1.772, 5.662], [3.577, 3.45, 9.819], [2.364, 9.515, 6.187], [7.235, 5.285, 6.316], [6.292, 0.427, 14.528], [2.078, 3.644, 10.404], [0.37, 7.85, 9.586], [6.102, 4.377, 11.271], [9.624, 6.813, 14.569], [4.112, 3.984, 8.378], [5.928, 7.349, 8.326], [10.37, 1.303, 5.978], [6.678, 5.417, 10.127], [0.332, 2.599, 12.234], [1.483, 3.366, 7.67], [9.317, 8.881, 11.482], [5.076, 0.446, 11.079], [6.417, 5.08, 12.648], [5.095, 8.535, 13.843], [8.346, 4.826, 5.199], [3.367, 1.138, 16.122], [3.218, 5.237, 19.968], [10.216, -0.014, 19.965], [8.419, 2.078, 18.103], [6.716, 7.764, 19.778], [10.063, 3.895, 16.109], [0.702, 1.293, 15.45], [3.202, 7.516, 17.67], [0.057, 6.637, 15.9], [1.422, 1.134, 18.036], [7.372, 3.051, 14.16], [10.217, 3.763, 21.354], [1.78, 9.597, 14.606], [8.466, 2.469, 21.726], [1.45, 3.594, 17.773], [1.467, 1.1, 20.248], [7.248, 4.845, 16.657], [4.966, 7.722, 21.734], [3.218, 3.762, 21.351], [4.898, 1.087, 18.195], [4.969, 1.099, 20.248], [5.754, 6.193, 15.164], [1.442, 6.33, 18.042], [9.661, 0.324, 13.324], [3.216, 2.51, 19.765], [5.04, 0.21, 16.502], [5.075, 6.771, 18.007], [1.471, 4.909, 21.785], [3.217, -0.016, 19.962], [8.467, 6.355, 20.265], [1.466, 2.469, 21.719], [9.229, 5.445, 13.754], [4.066, 6.774, 14.272], [8.467, 10.166, 21.782], [10.218, 5.239, 19.973], [6.806, 6.911, 16.942], [10.216, 9.019, 21.361], [1.747, 10.233, 16.587], [8.129, 7.068, 15.175], [4.967, 2.468, 21.72], [10.21, 2.514, 19.767], [1.16, 0.991, 13.496], [4.968, 4.908, 21.784], [1.288, 4.962, 16.346], [10.208, 7.766, 19.779], [8.464, 7.723, 21.74], [7.683, 9.082, 13.44], [6.716, 2.512, 19.766], [1.333, 4.563, 14.198], [8.466, 1.102, 20.251], [6.688, 3.28, 17.822], [4.969, 6.351, 20.262], [6.718, 3.761, 21.353], [10.211, 9.449, 16.615], [3.741, 9.187, 16.71], [-0.05, 7.887, 13.647], [3.243, 2.641, 17.612], [3.217, 9.017, 21.357], [6.719, 5.237, 19.97], [1.468, 10.164, 21.779], [10.195, 2.256, 17.176], [4.966, 10.164, 21.78], [1.464, 7.723, 21.732], [8.469, 4.91, 21.786], [10.341, 7.807, 17.654], [7.32, 5.049, 14.469], [6.717, 9.017, 21.36], [4.81, 3.778, 17.982], [1.467, 6.352, 20.262], [6.718, -0.016, 19.965], [3.215, 7.762, 19.777], [8.494, 6.923, 18.026], [7.466, 10.285, 8.454], [1.855, 5.687, 12.764], [9.574, 10.403, 15.217], [2.713, 2.327, 13.497], [10.122, 3.786, 14.051], [7.737, 0.434, 11.492]]}, "run_times": ["melt and quench of 2 cells with the learned potential PET-MAD, 64 runs (150 atoms): 2,123 to 4,184 s each on 4 vCPUs (AMD EPYC, Intel Xeon).", "r²SCAN relaxation, 127 runs (150 atoms): 63 to 584 s each on 16 vCPUs (AMD EPYC, Intel Xeon).", "HSE06 single point, 4 runs (150 atoms): 293 to 664 s each on 16 vCPUs (AMD EPYC)."]}